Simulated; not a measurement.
{"formula": "CaLaNi2Pt6B2", "space_group": "Cmmm", "property": "plasma frequency and Fermi velocity", "method": {"name": "r²SCAN", "program": "The DFT code and BoltzTraP2 26.3.1", "known_error": "In our tests on 28 metals, its plasma frequencies missed the measured ones by 13% in the median and were mostly too high, most of all in the magnets Fe and FeSn, at 1.7 and 2.6 times the measured."}, "notes": ["BoltzTraP2 interpolated the bands from 658 irreducible k-points. The sums over the Fermi surface are at 300 K, without spin–orbit coupling. The plasma frequency is Drude's, unscreened. All electrons are taken to have one mean free path λ, which isn't calculated. Correlations that make electrons heavier are left out.", "These are the figures of the magnetic order that is given, and can change much with that order.", "The remaining notes are on the crystal's structure and ground state.", "r²SCAN can give a metal moments that are too large, or that the real one lacks, and can choose the wrong order."], "structure": {"cell": {"a": 5.494, "b": 9.48, "c": 7.242}, "sites": [["Ca", "2a", 0, 0, 0], ["La", "2d", 0, 0, 0.5], ["Ni", "4i", 0, 0.3484, 0], ["Pt", "4l", 0, 0.5, 0.2949], ["Pt", "8m", 0.25, 0.25, 0.2819], ["B", "4j", 0, 0.3287, 0.5]], "relaxed_in": "r²SCAN", "starting_structure": "a calculated one from the Open Quantum Materials Database"}, "values": {"plasma_frequency_eV": 2.78, "rms_fermi_velocity_1e5_m_per_s": 3.34, "resistivity_times_mean_free_path_1e-16_ohm_m2": 24.4, "lowest_plasma_frequency_eV": 2.53, "highest_plasma_frequency_eV": 2.98, "resistivity_times_mean_free_path_along_best_axis_1e-16_ohm_m2": 22.2, "resistivity_times_mean_free_path_along_worst_axis_1e-16_ohm_m2": 26.9}, "ground_state": {"method": "r²SCAN", "program": "dft", "energy_above_hull_meV_per_atom": 109, "magnetic_order": "antiferromagnetic"}, "notes_on_the_results": {"notes": ["The plasma frequency is 2.98 eV along b, 2.80 along c and 2.53 along a, with a root mean square of 2.78. On their own k-mesh, these sums have 0.41 states per eV and atom at the Fermi level.", "The resistivity times λ is 22.2 × 10⁻¹⁶ Ω m² along c, 24.6 along b and 26.9 along a, with a harmonic mean of 24.4.", "The remaining notes are on the crystal's structure and ground state.", "The crystal's relaxation began in space group P6/mmm with 12 atoms in the primitive cell, and didn't keep that symmetry.", "Against the structure on which the magnetic orders were first compared, the lowest one's relaxation shifts atoms by up to 0.14 Å."]}, "run_times": {"this_property": ["r²SCAN single point with band energies, 12 runs (24 atoms, 350 k-points, spin-polarised): from 2.6 min (bands at 45 k-points) to 6.5 min (bands at 160 k-points) on 16 vCPUs (Intel Xeon), summing to 47 min.", "BoltzTraP2, band interpolation and Boltzmann transport, 4 runs (24 atoms, 26 bands): from 6 s (45 irreducible k-points) to 16 s (658 irreducible k-points) on 4 vCPUs, summing to 35 s.", "Together these used 13 vCPU-hours."]}}